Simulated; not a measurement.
{"material": "amorphous Ta₅₄Ti₃₆Si₁₀ oxide", "nominal_atomic_percent": {"O": 69.42, "Si": 3.06, "Ta": 16.51, "Ti": 11.01}, "how_its_cells_were_made": "The learned potential PET-MAD-S 1.6 cooled 6 melts of about 99 atoms (starting temperature 4100 to 4400 K) at 90 to 98 K/ps, with its pressure corrected to DFT's, to 45% of their starting temperature, and then to 300 K in a few ps. VASP, in r²SCAN+rVV10 without spin, then relaxed each glass's atoms and volume at 0 K. Springs kept the hot anions from pairing. So fast a quench leaves more disorder than a real glass has, and the composition may really crystallise or unmix.", "cell": "Number 4 of 6. One cell's values scatter about the glass's.", "atoms_in_the_cell": {"O": 68, "Si": 3, "Ta": 16, "Ti": 11}, "structure": {"method": "A learned potential's quench, last relaxed in r²SCAN+rVV10 by our DFT code.", "cubic_cell_side_angstrom": 10.924, "positions_angstrom": {"O": [[9.52, 10.2, 0.18], [9.44, 6.84, 8.5], [10.35, 6.65, 2.59], [10.16, 9.32, 2.13], [5.51, 5.35, 6.96], [8.53, 0.82, 2.47], [2.44, 1.89, 0.18], [7.64, 9.04, 3.12], [3.1, 8.43, 10.23], [8.71, 7.62, 0.38], [2.24, 7.16, 8.29], [4.96, 9.13, 1.02], [6.07, 5.36, 1.25], [8.7, 2.55, 7.45], [9.19, 4.96, 0.31], [10.64, 9.95, 4.56], [4.51, 3.46, 10.77], [8.84, 5.11, 6.08], [9.35, 2.49, 5.16], [5.59, 8.49, 5.18], [1.33, 1.98, 8.65], [0.38, 0.68, 1.63], [7.41, 7.23, 6.67], [3.4, 3.9, 7.85], [5.22, 0.09, 4.57], [4.31, 5.95, 9.88], [9.91, 10.53, 8.38], [7.07, 10.46, 0.24], [7.74, 9.04, 9.03], [4.83, 0.81, 0.65], [3.46, 2.57, 5.46], [4.95, 10.11, 9.46], [6.56, 6.42, 3.77], [5.82, 1.83, 6.45], [2.16, 10.11, 8.11], [1.51, 9.25, 1.41], [2.96, 6.69, 1.18], [0.41, 0.61, 6.56], [2.42, 3.44, 2.04], [0.86, 3.23, 6.17], [6.75, 6.28, 9.1], [5.04, 7.76, 7.9], [0.85, 10.52, 10.32], [3.01, 8.44, 6.32], [7.11, 0.63, 8.34], [5.45, 3.01, 2.5], [0.18, 5.77, 6.6], [1.07, 1.86, 3.73], [8.45, 10.82, 6.04], [3.52, 8.83, 3.32], [10.2, 4.14, 8.54], [5.27, 4.07, 4.67], [4.54, 10.24, 7.03], [2.07, 4.58, 9.98], [10.87, 3.05, 0.08], [4.15, 1.67, 8.81], [7.29, 3.84, 9.88], [0.61, 6.77, 10.76], [10.84, 8.33, 6.74], [7.08, 1.93, 4.38], [2.59, 10.89, 5.19], [7.87, 4.08, 3.11], [9.12, 7.68, 4.9], [8.84, 1.65, 10.16], [3.74, 1.37, 3.09], [2.81, 5.73, 5.76], [10.19, 3.22, 2.58], [1.17, 7.59, 4.49]], "Si": [[5.43, 10.36, 0.09], [6.17, 6.68, 7.58], [0.19, 10.18, 0.89]], "Ta": [[2.42, 6.42, 10.16], [5.76, 4.86, 10.46], [2.76, 2.85, 9.43], [9.24, 3.49, 10.01], [4.02, 4.44, 6.21], [8.43, 10.82, 9.54], [3.92, 2.3, 1.47], [0.76, 2.5, 1.69], [10.04, 3.76, 6.65], [5.12, 1.99, 4.33], [1.52, 7.15, 6.38], [3.63, 8.92, 8.37], [1.67, 1.63, 5.36], [10.52, 8.2, 3.71], [3.21, 8.49, 1.46], [4.02, 9.61, 5.01]], "Ti": [[5.31, 0.7, 7.9], [9.39, 6.78, 6.68], [8.17, 7.45, 9.59], [8.75, 2.48, 3.41], [10.05, 6.45, 0.83], [7.77, 1.57, 6.21], [10.17, 10.17, 6.26], [6.28, 4.75, 3.08], [8.34, 10.12, 1.82], [0.82, 0.2, 8.67], [7.13, 7.9, 4.54]]}}, "density": {"method": "The volume that VASP's r²SCAN+rVV10 gave after the learned potential's quench.", "known_error": "It was 4% from the measured density (root mean square) in 45 oxide glasses and dense films.", "g_per_cm3": 5.85}, "thermal_conductivity": {"method": "Calculated by the harmonic theory of Allen and Feldman, in r²SCAN+rVV10 without spin, by our plane-wave PAW DFT code. That relaxed the cell's atoms again at its volume, to 0.003 eV/Å, and found its force constants by perturbation theory, at 500 eV and Γ. They were interpolated to 4×4×4 wavevectors, with the long-ranged forces of the Born charges. A mode's diffusivity sums its couplings to the others by the heat flux, and we gave that sum's delta function a Gaussian's standard deviation of 1.2 meV, which is four spacings of the lower half of the modes. The modes have Bose–Einstein statistics, and the structure is frozen at every temperature. Anharmonicity, the long free paths of sound waves, any electrons' heat and a film's interfaces are left out.", "known_error": "It usually reads low, and it failed its check on films. For about 55 bulk oxide glasses at room temperature, it gave a median 0.8 of the measured value, and 0.65 to 1.1 for eight in ten. About a quarter of those were measured as diffusivities, which we multiplied by our own heat capacities. For 19 oxide and nitride films the median was 0.8 too, but that range was 0.5 to 1.6, and it predicted the changes between one laboratory's films no better than assuming none. In–Zn and In–Ga–Zn oxides read 0.45 to 0.75, and no oxide of Hf or Zr could be checked. Other temperatures are nearly unchecked, and the cold values can be much lower still, as Si₃N₄'s was at 100 K.", "at_300_k_w_per_m_k": 0.8, "along_x_y_and_z_at_300_k_w_per_m_k": [0.786, 0.792, 0.823], "by_temperature_w_per_m_k": {"100 K": 0.408, "150 K": 0.558, "200 K": 0.664, "250 K": 0.742, "300 K": 0.8, "400 K": 0.879, "500 K": 0.925, "600 K": 0.955}}, "dielectric_response": {"method": "Perturbation theory in r²SCAN+rVV10 by our DFT code, on a shifted 2×2×2 mesh, with the ions' part from the harmonic modes at Γ. One soft mode can dominate that part in a cell.", "known_error": "These weren't themselves checked against measurements. In 356 oxide cells both constants were a median 2% above those of a method in VASP, whose static constant erred by about 25% against measured oxides. That one was 1.6 to 1.8 times too high for five of nine films with much La or Zr, and only 0.4 to 0.6 of the four highest measured constants, those of Nb₂O₅, SrTa₂O₆, LaLuO₃ and a bismuth borate.", "electronic_dielectric_constant": 4.39, "static_dielectric_constant": 18.2, "mean_born_charges_e": {"O": -2.51, "Si": 4.25, "Ta": 6.5, "Ti": 4.92}}, "run_times": ["r²SCAN+rVV10 relaxation, perturbation theory with a field and Allen–Feldman sums in our DFT code (98 atoms): 501 s on 16 vCPUs (AMD EPYC)."]}